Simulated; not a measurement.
{"formula": "Gd2ZnTiO6", "space_group": "P2_1/c", "property": "electric field gradients and quadrupole couplings", "method": {"name": "r²SCAN", "program": "dft", "known_error": "In our tests on 74 crystals, none a known magnet or with a U, 83 quadrupole couplings lay typically 10% from the measured ones, but small ones can be far off, and in four salts with nearly degenerate d orbitals Fe's Mössbauer splittings were mostly 1.6 to 3 times too large."}, "notes": ["The gradients are for atoms at rest. Vzz is the tensor's principal value of largest size. A coupling is the size of eQVzz/h, for the isotope's tabulated quadrupole moment Q (Stone, IAEA, INDC(NDS)-0833, 2021). A site's number counts its element's sites in the structure's order.", "Spin–orbit coupling is left out, which can move the gradients at and beside Gd. In our tests it moved some heavy elements' by next to nothing, and Bi's in Bi₂Se₃ by over half.", "The gradient at Gd is less sure than the known error says: in our tests on three metals, Gd's was 0.4 to 1.6 times the measured one.", "The gradients are those of the magnetic state, whose order, uneven filling of the orbitals or slight distortion can give a site a gradient or an asymmetry that the structure's symmetry forbids. Where it makes a site's atoms differ, the largest is given. An NQR line leaves out the hyperfine field of that order, which would split it.", "The remaining notes are on the crystal's structure and ground state.", "In a wide-gap oxide of Ti, V, Nb, Ta, Mo or W, the gap in r²SCAN is typically 0 to 15% below the measured edge of absorption, by our tests.", "r²SCAN can choose the wrong magnetic order, or give one to a crystal that really has none."], "caution": "Some of these results are doubtful; see the notes after them.", "values": {"sites": {"Gd": {"Vzz_1e21_V_per_m2": -14.7, "asymmetry": 0.36, "isotope": "155Gd", "quadrupole_coupling_size_MHz": 451, "highest_NQR_line_MHz": 230}, "Zn": {"Vzz_1e21_V_per_m2": 1.22, "asymmetry": 0.92, "Vzz_axis": "at 82° to its shortest bond (to O)", "isotope": "67Zn", "quadrupole_coupling_size_MHz": 3.59, "highest_NQR_line_MHz": 0.962}, "Ti": {"Vzz_1e21_V_per_m2": 1.29, "asymmetry": 0.84, "isotope": "49Ti", "quadrupole_coupling_size_MHz": 7.68, "highest_NQR_line_MHz": 1.52}, "O1": {"Vzz_1e21_V_per_m2": -2.48, "asymmetry": 0.5, "isotope": "17O", "quadrupole_coupling_size_MHz": 1.53, "highest_NQR_line_MHz": 0.44}, "O2": {"Vzz_1e21_V_per_m2": -2.53, "asymmetry": 0.79, "isotope": "17O", "quadrupole_coupling_size_MHz": 1.56, "highest_NQR_line_MHz": 0.428}, "O3": {"Vzz_1e21_V_per_m2": 2.45, "asymmetry": 0.42, "isotope": "17O", "quadrupole_coupling_size_MHz": 1.52, "highest_NQR_line_MHz": 0.44}}}, "structure": {"cell": {"a": 5.356, "b": 5.66, "c": 9.328, "beta": 124.57}, "sites": [["Gd", "4e", 0.2311, 0.0666, 0.7484], ["Zn", "2a", 0, 0, 0], ["Ti", "2d", 0.5, 0, 0.5], ["O", "4e", 0.1508, 0.1862, 0.4472], ["O", "4e", 0.2581, 0.7074, 0.4414], ["O", "4e", 0.3662, 0.0382, 0.2576]], "relaxed_in": "r²SCAN", "starting_structure": "a calculated one from the Materials Project"}, "ground_state": {"method": "r²SCAN", "program": "dft", "energy_above_hull_meV_per_atom": 18, "magnetic_order": "antiferromagnetic"}, "notes_on_the_results": {"notes": ["Where the asymmetry is near 1, Vzz's sign and axis say little."]}, "run_times": {"this_property": ["r²SCAN single point with electric field gradients (20 atoms, 168 k-points, spin-polarised): 60 s on 16 vCPUs (AMD EPYC)."]}}